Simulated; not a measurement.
{"formula": "Lu2NiMnO6", "space_group": "P2_1/c", "property": "electronic permittivity and Born charges", "method": {"name": "HSE06 perturbation theory, with the ions held, on the structure from r²SCAN+U (U = 2.4 eV on Ni and 1.7 eV on Mn), in its magnetic order", "program": "dft", "known_error": "In our tests of HSE06 on 15 magnetic insulators, beside four in which it gave no value or didn't finish, the electronic permittivity was typically 6% from the measured one, and no crystal's mean error was much over 10%, except in two compounds of Eu, whose values were 20 and 51% too high."}, "notes": ["The indices and the reflectance, at normal incidence, hold well below the gap and above the vibrations, and the polarisability is by Clausius and Mossotti's relation. A single permittivity is a mean over directions, and the single index and the reflectance follow from the mean electronic permittivity. The principal indices are listed lowest first, and the birefringence is their spread.", "Tensors have x along a and y in the plane of a and b, and a Born tensor is that of the atom at its site's listed position, with a row for each direction of the field. An element's sites are numbered in the structure's order.", "The structure's stability wasn't tested in HSE06.", "The remaining notes are on the crystal's structure and ground state.", "In our tests on oxides, the gap in r²SCAN with a U missed measured ones by 0.5 eV on average, and was about as often too wide as too narrow.", "r²SCAN+U can choose the wrong magnetic order, or give one to a crystal that really has none."], "structure": {"cell": {"a": 5.146, "b": 5.508, "c": 8.991, "beta": 124.28}, "sites": [["Lu", "4e", 0.2266, 0.075, 0.7485], ["Ni", "2a", 0, 0, 0], ["Mn", "2d", 0.5, 0, 0.5], ["O", "4e", 0.1429, 0.1843, 0.4443], ["O", "4e", 0.26, 0.7053, 0.4381], ["O", "4e", 0.3763, 0.0422, 0.2585]], "relaxed_in": "r²SCAN+U (U = 2.4 eV on Ni and 1.7 eV on Mn)", "starting_structure": "a calculated one from the Open Quantum Materials Database"}, "values": {"electronic_permittivity": 5.3, "refractive_index": 2.3, "principal_refractive_indices": [2.272, 2.302, 2.332], "birefringence": 0.06, "reflectance_below_the_gap": 0.156, "electronic_polarisability_Å3_per_formula_unit": 14.8, "electronic_permittivity_tensor": [[5.28, 0, 0.05], [0, 5.44, 0], [0.05, 0, 5.19]], "born_charges_e": [{"site": "Lu", "mean": 3.82, "tensor": [[3.92, 0.18, 0.2], [0.25, 3.93, 0.1], [-0.13, 0.39, 3.61]]}, {"site": "Ni", "mean": 2.32, "tensor": [[2.2, 0.2, -0.17], [-0.12, 2.46, 0.04], [0.27, 0.12, 2.3]]}, {"site": "Mn", "mean": 4.15, "tensor": [[4.1, 0.38, 0.4], [-0.07, 4.23, -0.11], [-0.26, -0.14, 4.11]]}, {"site": "O1", "mean": -2.34, "tensor": [[-2.75, 0.47, -0.19], [0.62, -2.35, 0.19], [-0.15, 0, -1.91]]}, {"site": "O2", "mean": -2.38, "tensor": [[-2.14, -0.68, -0.46], [-0.48, -3.14, -0.58], [-0.25, -0.37, -1.87]]}, {"site": "O3", "mean": -2.33, "tensor": [[-2.19, 0.28, 0.34], [0.38, -1.78, 0.22], [0.54, 0.26, -3.04]]}]}, "ground_state": {"method": "r²SCAN+U", "program": "dft", "energy_above_hull_meV_per_atom": 0, "magnetic_order": "ferromagnetic"}, "run_times": {"this_property": ["HSE06 single point (20 atoms, 24 k-points, spin-polarised): 63 s on 16 vCPUs (Intel Xeon).", "HSE06 DFPT permittivity and Born charges with their ground state (20 atoms, 24 k-points, further k-points of its own for the field's response, spin-polarised): 10 min on 32 vCPUs (Intel Xeon).", "Together these used 5.8 vCPU-hours."]}}